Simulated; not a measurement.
{"formula": "RbMgMnCl5", "space_group": "C2/c", "property": "altermagnetism and spin splitting", "method": {"name": "r²SCAN+U+rVV10 (U = 1.7 eV on Mn)", "program": "dft", "known_error": "Its classing of a given order agreed with a second analysis for all 137 antiferromagnets in our tests, so it is as sure as the calculated order and structure."}, "notes": ["In the calculated order, spins are opposed in all of the Mn–Mn pairs at 5.27 Å and in none at 6.32 Å. The real crystal's pattern can be another.", "The remaining notes are on the crystal's structure and ground state.", "In our tests on five chlorides and bromides, the gap in r²SCAN with a U was up to 1.5 eV too narrow.", "r²SCAN+U+rVV10 can choose the wrong magnetic order, or give one to a crystal that really has none."], "structure": {"cell": {"a": 8.563, "b": 11.676, "c": 9.144, "beta": 110.4}, "sites": [["Rb", "4e", 0, 0.3424, 0.25], ["Mg", "4a", 0, 0, 0], ["Mn", "4e", 0, 0.6866, 0.25], ["Cl", "4e", 0, 0.0659, 0.25], ["Cl", "8f", 0.1092, 0.1969, 0.5975], ["Cl", "8f", 0.1949, 0.429, 0.9442]], "relaxed_in": "r²SCAN+U+rVV10 (U = 1.7 eV on Mn)", "starting_structure": "a calculated one from the Alexandria database"}, "values": {"is_altermagnet": false, "largest_spin_moment_within_a_sphere_μB": 4.34}, "ground_state": {"method": "r²SCAN+U+rVV10", "program": "dft", "energy_above_hull_meV_per_atom": 55, "magnetic_order": "antiferromagnetic"}, "notes_on_the_results": {"notes": ["It isn't an altermagnet, since a translation takes one spin's atoms to the other's, which makes the two spins' bands the same at every k-point. None of the orders that were searched is one."]}}